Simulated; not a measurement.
{"formula": "Ba4As2ICl", "space_group": "P2/m", "property": "Bader charges", "method": {"name": "r²SCAN+rVV10, with Bader's analysis of the density", "program": "our DFT code", "known_error": "In our tests on over 100 crystals, our DFT code's and VASP's mean charges of an element differed by 0.01 e in the median, and by about 0.3 e at most, in perchlorates, where our DFT code's match a calculation with all the electrons."}, "notes": ["A Bader charge is not an oxidation state: in a salt it's usually smaller, and in an alloy it also counts how the atoms share the space.", "Our own script averages the atoms' charges, and gives any maximum of the density on a bond between two like atoms of a non-metal or metalloid to those atoms.", "The values leave out spin–orbit coupling.", "The remaining notes are on the crystal's structure and ground state.", "The gap in r²SCAN+rVV10 is typically 20 to 30% too narrow, by our tests."], "structure": {"cell": {"a": 8.273, "b": 4.774, "c": 8.348, "beta": 109.3}, "sites": [["Ba", "2m", 0.2675, 0, 0.7858], ["Ba", "2n", 0.2454, 0.5, 0.2189], ["As", "1a", 0, 0, 0], ["As", "1e", 0.5, 0.5, 0], ["I", "1f", 0, 0.5, 0.5], ["Cl", "1g", 0.5, 0, 0.5]], "relaxed_in": "r²SCAN+rVV10", "starting_structure": "a calculated one from the Alexandria database"}, "values": {"mean_charges_e": {"Ba": 1.36, "As": -1.87, "I": -0.82, "Cl": -0.89}, "mean_basin_volumes_Å3": {"Ba": 30.5, "As": 47.5, "I": 53.0, "Cl": 41.1}}, "ground_state": {"method": "r²SCAN+rVV10", "program": "our DFT code", "energy_above_hull_meV_per_atom": 20, "magnetic_order": "none"}, "run_times": {"this_property": ["Our DFT code, r²SCAN+rVV10 single point with Bader charges (8 atoms, 120 k-points): 45 s on 4 vCPUs (Intel Xeon)."]}}